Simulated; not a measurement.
{"formula": "AgCrTiS4", "space_group": "I2_12_12_1", "property": "electric field gradients and quadrupole couplings", "method": {"name": "r²SCAN", "program": "dft", "known_error": "In our tests on 74 crystals, none a known magnet or with a U, 83 quadrupole couplings lay typically 10% from the measured ones, but small ones can be far off, and in four salts with nearly degenerate d orbitals Fe's Mössbauer splittings were mostly 1.6 to 3 times too large."}, "notes": ["The gradients are for atoms at rest. Vzz is the tensor's principal value of largest size. A coupling is the size of eQVzz/h, for the isotope's tabulated quadrupole moment Q (Stone, IAEA, INDC(NDS)-0833, 2021). A site's number counts its element's sites in the structure's order.", "The gradients are those of the magnetic state, whose order, uneven filling of the orbitals or slight distortion can give a site a gradient or an asymmetry that the structure's symmetry forbids. Where it makes a site's atoms differ, the largest is given. An NQR line leaves out the hyperfine field of that order, which would split it.", "The remaining notes are on the crystal's structure and ground state.", "r²SCAN can choose the wrong magnetic order, or give one to a crystal that really has none."], "caution": "The crystal's structure or ground state is in some doubt; see the notes after the results.", "values": {"sites": {"Ag": {"Vzz_1e21_V_per_m2": -1.83, "asymmetry": 0.44}, "Cr": {"Vzz_1e21_V_per_m2": -0.95, "asymmetry": 0.27, "isotope": "53Cr", "quadrupole_coupling_size_MHz": 3.45, "highest_NQR_line_MHz": 1.75}, "Ti": {"Vzz_1e21_V_per_m2": -1.71, "asymmetry": 0.19, "Vzz_axis": "at 63° to its shortest bond (to S)", "isotope": "49Ti", "quadrupole_coupling_size_MHz": 10.2, "highest_NQR_line_MHz": 2.18}, "S1": {"Vzz_1e21_V_per_m2": -1.99, "asymmetry": 0.79, "isotope": "33S", "quadrupole_coupling_size_MHz": 3.34, "highest_NQR_line_MHz": 1.84}, "S2": {"Vzz_1e21_V_per_m2": -2.37, "asymmetry": 0.22, "isotope": "33S", "quadrupole_coupling_size_MHz": 3.97, "highest_NQR_line_MHz": 2.0}}}, "structure": {"cell": {"a": 7.219, "b": 7.323, "c": 10.188}, "sites": [["Ag", "4c", 0, 0.25, 0.1273], ["Cr", "4a", 0.4984, 0, 0.25], ["Ti", "4b", 0.25, 0.766, 0], ["S", "8d", 0.003, 0.4764, 0.5114], ["S", "8d", 0.2201, 0.2516, 0.7376]], "relaxed_in": "r²SCAN", "starting_structure": "a calculated one from the Materials Project"}, "ground_state": {"method": "r²SCAN", "program": "dft", "energy_above_hull_meV_per_atom": 4, "magnetic_order": "antiferromagnetic"}, "notes_on_the_results": {"notes": ["The remaining notes are on the crystal's structure and ground state.", "The crystal's relaxation began in space group C2 with 14 atoms in the primitive cell, and ended within 0.03 Å of the higher symmetry of space group I2_12_12_1.", "Calculated moments can open a gap as narrow as this crystal's in one that is really a metal, as r²SCAN's do in TaSe₂, though a real gap may also be wider."]}, "run_times": {"this_property": ["r²SCAN single point with electric field gradients (28 atoms, 72 k-points, spin-polarised): 96 s on 16 vCPUs (Intel Xeon)."]}}